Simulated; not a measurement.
{"formula": "SbTe", "space_group": "P-3m1", "property": "Raman spectrum", "method": {"name": "harmonic modes at Γ, from force constants by displacements in r²SCAN+rVV10", "program": "The DFT code, with our own scripts for the modes and their symmetries", "known_error": "In our tests on 8 metals, half of 23 measured Raman lines were met within 2.1%, but three were 13 to 15% off."}, "notes": ["Only a few kinds of bond are examined in naming a mode's motion, so it may also stretch others.", "The lines' areas aren't calculated.", "The k-points can move a metal's low modes far: in our tests a denser mesh raised one by half in one metal, and made a large imaginary one real in another.", "The values leave out spin–orbit coupling."], "caution": "Some of these results are doubtful; see the notes after them.", "values": {"lines_allowed_by_symmetry": 12, "strongest_line_cm-1": null, "strongest_line_percent_of_area": null, "strongest_line_efficiency_1e-9_per_cm_per_sr": null, "total_efficiency_1e-9_per_cm_per_sr": null, "lines": [{"frequency_cm-1": 16, "symmetry": "Eg", "kinetic_energy_and_motion": "Sb 52%, Te 48%"}, {"frequency_cm-1": 24, "symmetry": "A1g", "kinetic_energy_and_motion": "Te 61%, Sb 39%"}, {"frequency_cm-1": 47, "symmetry": "Eg", "kinetic_energy_and_motion": "Sb 57%, Te 43%"}, {"frequency_cm-1": 68, "symmetry": "A1g", "kinetic_energy_and_motion": "Te 64%, Sb 36%"}, {"frequency_cm-1": 89, "symmetry": "Eg", "kinetic_energy_and_motion": "Te 55%, Sb 45%; stretches Sb–Te"}, {"frequency_cm-1": 102, "symmetry": "Eg", "kinetic_energy_and_motion": "Te 96%"}, {"frequency_cm-1": 110, "symmetry": "Eg", "kinetic_energy_and_motion": "Te 58%, Sb 42%; stretches Sb–Te"}, {"frequency_cm-1": 116, "symmetry": "A1g", "kinetic_energy_and_motion": "Te 100%"}, {"frequency_cm-1": 152, "symmetry": "Eg", "kinetic_energy_and_motion": "Sb 100%; stretches Sb–Sb"}, {"frequency_cm-1": 164, "symmetry": "A1g", "kinetic_energy_and_motion": "Sb 62%, Te 38%; stretches Sb–Te"}, {"frequency_cm-1": 169, "symmetry": "A1g", "kinetic_energy_and_motion": "Sb 65%, Te 35%; stretches Sb–Te"}, {"frequency_cm-1": 179, "symmetry": "A1g", "kinetic_energy_and_motion": "Sb 98%; stretches Sb–Sb and Sb–Te"}], "optical_modes_by_where_symmetry_allows_them": {"Raman": "6A1g + 6Eg", "infrared": "5A2u + 5Eu"}}, "structure": {"cell": {"a": 4.296, "c": 24.32}, "sites": [["Sb", "2c", 0, 0, 0.1301], ["Sb", "2d", "1/3", "2/3", 0.2919], ["Sb", "2d", "1/3", "2/3", 0.5315], ["Te", "2c", 0, 0, 0.3619], ["Te", "2d", "1/3", "2/3", 0.0607], ["Te", "2d", "1/3", "2/3", 0.7888]], "relaxed_in": "r²SCAN+rVV10", "starting_structure": "a calculated one from the Materials Project"}, "ground_state": {"method": "r²SCAN+rVV10", "program": "dft", "energy_above_hull_meV_per_atom": 2, "magnetic_order": "none"}, "notes_on_the_results": {"notes": ["In r²SCAN+rVV10 the crystal has no gap, so any laser would be in resonance.", "The lowest frequency is too near zero to tell whether the crystal would distort, since for such a vibration a real one under 20 cm⁻¹ can't be told from an imaginary one.", "A separate calculation of its harmonic spectrum, by frozen waves, found no imaginary mode at its own wavevectors.", "The remaining notes are on the crystal's structure and ground state.", "Learned potentials relaxed some other structures of this formula and put them higher, and DFT didn't calculate them, so one may still be lower.", "The ground state's bands, in r²SCAN+rVV10, touch or overlap only slightly, and that functional can close a real gap."]}, "run_times": {"this_property": ["r²SCAN+rVV10 finite-difference Γ-point phonons with their ground state (12 atoms, 288 k-points): 14 min on 16 vCPUs (AMD EPYC)."]}}